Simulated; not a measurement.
{"formula": "CsBa2Br5", "space_group": "P2_1/c", "property": "spin–orbit splittings at the band edges", "method": {"name": "r²SCAN with spin–orbit coupling", "program": "dft", "known_error": "In our tests on 11 semiconductors with no atom heavier than tellurium, r²SCAN's split-off energies were typically 5% under the measured ones (in Carrier and Wei, arXiv:cond-mat/0403409), while its gaps are usually too narrow, and its spin splittings have had only one test against measurement (Sakano et al., arXiv:1205.3005)."}, "notes": ["The bands, and so the gap, were made self-consistent with spin–orbit coupling, with no atom moved.", "The crystal has an inversion, which with time reversal keeps every level twofold, so no band's spins are split.", "The remaining notes are on the crystal's structure and ground state.", "The gap of a halide in r²SCAN+rVV10 is typically 25 to 35% too narrow, by our tests."], "caution": "Some of these results are doubtful; see the notes after them.", "structure": {"cell": {"a": 9.981, "b": 8.63, "c": 13.648, "beta": 90.19}, "sites": [["Cs", "4e", 0.0096, 0.0613, 0.3336], ["Ba", "4e", 0.2502, 0.573, 0.4906], ["Ba", "4e", 0.4981, 0.0352, 0.324], ["Br", "4e", 0.0415, 0.1812, 0.077], ["Br", "4e", 0.2728, 0.6887, 0.7217], ["Br", "4e", 0.2822, 0.5436, 0.9987], ["Br", "4e", 0.2847, 0.1611, 0.8089], ["Br", "4e", 0.4589, 0.1674, 0.0946]], "relaxed_in": "r²SCAN+rVV10", "starting_structure": "a measured one from the Crystallography Open Database"}, "values": {"r²SCAN_gap_without_the_coupling_eV": 5.03, "r²SCAN_gap_with_the_coupling_eV": 4.9, "valence_top_at": "Γ", "conduction_bottom_at": "Γ", "valence_spin_splitting_meV": 0, "valence_spin_splitting_coefficient_α_eV_Å": 0, "conduction_spin_splitting_meV": 0, "conduction_spin_splitting_coefficient_α_eV_Å": 0}, "ground_state": {"method": "r²SCAN+rVV10", "program": "dft", "energy_above_hull_meV_per_atom": 0, "magnetic_order": "none"}, "notes_on_the_results": {"notes": ["Without the coupling, the valence edge at Γ has three levels within 74 meV. With it, the second pair of levels there lies 54 meV lower than the first, and the third 126 meV lower. The closest fit to one threefold level has a split-off energy of 85 meV. That doesn't count as a value, since without the coupling another level lies only 99 meV beyond them, and may be among those pairs.", "Without the coupling, the conduction edge isn't a threefold level that lies clear of the other bands, so it gets no split-off energy."]}, "run_times": {"this_property": ["r²SCAN single point (32 atoms, 8 k-points): 29 s on 4 vCPUs (AMD EPYC).", "r²SCAN single point (32 atoms, 36 k-points): 18 s on 16 vCPUs (AMD EPYC).", "r²SCAN single point with band energies, 2 runs (32 atoms, 8 k-points): 15 s (bands at 5 k-points) and 40 s (bands at 32 k-points) on 16 vCPUs (AMD EPYC).", "r²SCAN+SOC single point with band energies (32 atoms, 8 k-points, with a search for the band edges over many further k-points): 67 s on 16 vCPUs (AMD EPYC).", "Together these used 39 vCPU-minutes."]}}